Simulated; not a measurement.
{"formula": "Sn5AsP4", "space_group": "Immm", "property": "optical response and colour of a metal", "method": {"name": "r²SCAN", "program": "dft", "known_error": "In our tests on 21 metals, its reflectance near 633 nm missed the measured one by 4 percentage points in the median, but by 19 to 28 in copper, TiN and AuAl₂, and in an earlier test by 38 in VN."}, "notes": ["The spectrum is that of independent particles, without local fields or spin–orbit coupling. The free electrons' damping isn't calculated, but taken as 0.1 eV. The transitions between bands are smeared by 0.1 eV, and their lifetimes, which would smooth peaks and dips, are left out.", "A reflectance is a flat surface's at normal incidence, and the colour is that of its mirror reflection in daylight. They and ε are means over polarisations. The film is free-standing and has that mean ε, and the sunlight is AM1.5G. The sphere is far smaller than the wavelength, and a value for a range is a mean over photon energy.", "The lowest plasmon is taken as the first energy at which ε₁ rises through zero with an ε₂ under 2, or under 5 if that zero is sharp. The strongest peak of energy loss can lie far higher. Over 8 eV ε₁ often grazes zero, so the plasmon can be many eV wide, and another zero could have counted. Its energy hasn't been tested against measurement."], "structure": {"cell": {"a": 3.951, "b": 5.581, "c": 19.83}, "sites": [["Sn", "2a", 0, 0, 0], ["Sn", "4i", 0, 0, 0.1988], ["Sn", "4i", 0, 0, 0.3958], ["As", "2d", 0.5, 0, 0.5], ["P", "4j", 0.5, 0, 0.1006], ["P", "4j", 0.5, 0, 0.2987]], "relaxed_in": "r²SCAN", "starting_structure": "a calculated one from the Alexandria database"}, "values": {"unscreened_plasma_energy_of_free_electrons_eV": 8.55, "least_unscreened_plasma_energy_over_polarisations_eV": 8.46, "polarisation_of_plasmon_and_onset": "none, as they are those of the mean ε", "lowest_plasmon_eV": 16.33, "interband_onset_eV": null, "reflectance_percent": {"450 nm": 71, "550 nm": 69, "633 nm": 62, "650 nm": 61}, "permittivity_at_633_nm": {"ε1": 10, "ε2": 43}, "interband_ε2": {"0.5 eV": 3.5, "0.75 eV": 1.4, "1 eV": 0.99, "1.25 eV": 1.1, "1.5 eV": 3.6, "2 eV": 43, "3 eV": 20, "5 eV": 3.8}, "colour_CIELAB": {"L*": 86, "a*": -2, "b*": -3, "C*": 3}, "sunlight_absorbed_by_an_opaque_piece_percent": 28, "daylight_through_a_10_nm_film_percent": 9, "width_of_hyperbolic_range_eV": 0.0, "absorption_of_a_small_sphere_in_water_um2_per_um3": {"400 to 700 nm": 7.5, "700 to 1350 nm": 6.1}, "mean_interband_ε2_from_800_to_2500_nm": 1.7}, "ground_state": {"method": "r²SCAN", "program": "dft", "energy_above_hull_meV_per_atom": 52, "magnetic_order": "none"}, "notes_on_the_results": {"notes": ["The free electrons' plasma energy is 8.55 eV (8.5 along a, 8.7 along b and 8.5 along c). The mean ε₁ first rises through zero at 1.49 eV, but with an ε₂ of 5.7 that is too damped to count as a plasmon. The lowest zero that is sharp, or has little loss, is the plasmon at 16.33 eV.", "Up to 8 eV, the mean ε₂ of the transitions between bands has local peaks of 46 at 2.1 eV, 5.3 at 5.4 eV and 5.1 at 6.8 eV. It is already over 1 at 0.3 eV, the lowest energy that is looked at, so no onset is given. A clear window, in which it stays under 1 just above the plasmon, is looked for only where the plasmon lies under 5 eV.", "Between 0.5 and 5 eV, a small sphere of it in water absorbs with its most prominent peak at 4.96 eV, where its cross-section for each volume is 140 μm² per μm³ and ε is −3.9 + 3.7i for the polarisation that absorbs most. The sphere's plasmon needs ε₁ near −3.5 and a small ε₂."]}, "run_times": {"this_property": ["r²SCAN single point with independent-particle optics (10 atoms, 336 k-points, 84-point k-mesh for the optics, 117 bands, k·p interpolation between the k-points): 2.5 min on 4 vCPUs (AMD EPYC)."]}}